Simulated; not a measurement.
{"formula": "CaMgPt2P2", "space_group": "Pmc2_1", "property": "orbital make-up of the electronic states", "method": {"name": "r²SCAN, with Löwdin's projections of the states", "program": "our DFT code", "known_error": "In our tests on 61 crystals, our DFT code and VASP agreed within 0.05 eV on a centre and 1 point on a share nine times in ten, but another choice of orbitals often changes a share by 10 to 60% of itself, and typically moves a centre by 0.1 eV, or by 0.3 for an early metal's d and 0.7 for a metal's p."}, "notes": ["Our DFT code projects the states on free atoms' orbitals, made orthogonal by Löwdin's method, and our own script averages over energy, so counts and shares are approximate.", "A shell's centre is the mean energy of the middle 80% of its filled states, over all its element's atoms, and its marks are the means around their 10% and 90% points. Its count includes its share of the bonds, so a formally empty shell has one too.", "Energies are from the Fermi level, and states are counted down to −12 eV, or −17 for P 3p. A shell may have gaps between its marks, so its centre is a mean and needn't be a level. Weight in a distant band can pull a mark far out, and the centre too.", "Densities of states are of both spins, and are converged to about 5%, except beside narrow peaks and in dips. Those at the Fermi level are averaged over about 0.1 eV, so beside a steep edge they take in its tail.", "The rest of the states lies in shells that aren't named, such as most elements' outer s, or in no orbital, as between the atoms. Most metals' empty p shells aren't projected on, so their neighbours' counts and shares take in part of that weight.", "The empty d shell of Ca is projected on for the shares, and not for the counts.", "The d shell of Ca is wide enough to take in part of the neighbours' states, so its weight at the Fermi level can be too high.", "These states are calculated without spin–orbit coupling, which would split Pt 5d."], "values": {"filled_shells": {"Pt 5d": {"electrons_per_atom": 9.0, "centre_eV": -4.19, "lower_mark_eV": -6.4, "upper_mark_eV": -2.2}, "P 3p": {"electrons_per_atom": 4.2, "centre_eV": -4.07, "lower_mark_eV": -7.0, "upper_mark_eV": -1.0}}, "states_at_the_fermi_level_per_eV_per_atom": 0.16, "mean_states_per_eV_per_atom_in_ranges_from_the_fermi_level": {"−1.5 to 0 eV": 0.35, "−0.3 to 0 eV": 0.2, "0 to 0.3 eV": 0.14, "0 to 1.5 eV": 0.27}, "shares_at_the_fermi_level_percent": {"P 3p": 36, "Pt 5d": 25, "Ca 3d": 20, "the rest": 20}, "states_at_the_fermi_level_per_eV_per_atom_of_its_element": {"Ca 3d": 0.2, "Pt 5d": 0.12, "P 3p": 0.17}}, "structure": {"cell": {"a": 4.146, "b": 8.279, "c": 6.394}, "sites": [["Ca", "2a", 0, 0.1363, 0], ["Mg", "2a", 0, 0.413, 0.4386], ["Pt", "2b", 0.5, 0.1779, 0.3662], ["Pt", "2b", 0.5, 0.3428, 0.7443], ["P", "2b", 0.5, 0.0672, 0.6941], ["P", "2b", 0.5, 0.3911, 0.1158]], "relaxed_in": "r²SCAN", "starting_structure": "a calculated one, made by putting other elements into a structure from the Materials Project or the Crystallography Open Database and relaxing it with the learned potential PET-OMat"}, "ground_state": {"method": "r²SCAN", "program": "our DFT code", "energy_above_hull_meV_per_atom": 2, "magnetic_order": "none"}, "notes_on_the_results": {"notes": ["Within 1.5 eV of the Fermi level the density of states, per eV and atom and averaged over about 0.1 eV, is highest (0.54) at −1.40 eV. Within 1.5 eV of the Fermi level it is lowest (0.11) at +0.25 eV."]}, "run_times": {"this_property": ["Our DFT code, r²SCAN single point with density of states, 2 runs (12 atoms, 270 k-points, 1,408-point k-mesh for the density of states): 46 to 77 s each on 16 vCPUs.", "Of these, the runs added for the analysis of the shells (methods run: r²SCAN) used 12 vCPU-minutes.", "Of these, the runs added for the analysis of the Fermi level (methods run: r²SCAN) used 21 vCPU-minutes.", "A calculation may also rest on runs that weren't added for it."]}}